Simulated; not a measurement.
{"formula": "BaPbBr4", "space_group": "P4/mmm", "property": "refractive index and optical absorption", "method": {"name": "r²SCAN with spin–orbit coupling, by independent particles, with the shift that would give HSE06's gap without the coupling, and without excitons, local fields or phonons", "program": "dft", "known_error": "In our tests it missed 15 measured gaps of compounds of Tl, Pb or Bi by 0.4 eV on average, mostly too low, and eight refractive indices were 4% too high."}, "notes": ["Each transition is smeared by 0.1 eV, which limits how well an onset is placed.", "In our tests on five halides of Tl or Pb, HSE06's gap with the coupling was 0.4 to 1.0 eV narrower than the measured one.", "The remaining notes are on the crystal's structure and ground state.", "Without spin–orbit coupling, the gap in r²SCAN+rVV10 of a halide of Tl or Pb is typically about 10% too narrow.", "With spin–orbit coupling a gap in r²SCAN+rVV10 is usually too narrow, so it needn't be nearer the real one than the gap without."], "structure": {"cell": {"a": 5.284, "c": 7.518}, "sites": [["Ba", "1a", 0, 0, 0], ["Pb", "1d", 0.5, 0.5, 0.5], ["Br", "4i", 0, 0.5, 0.2606]], "relaxed_in": "r²SCAN+rVV10", "starting_structure": "a calculated one from the Alexandria database"}, "values": {"refractive_index_at_long_wavelengths": 2.06, "electronic_permittivity": 4.25, "refractive_index_at_589_nm": 2.16, "refractive_index_at_589_nm_by_polarisation": {"across c": 2.17, "along c": 2.15}, "birefringence_at_long_wavelengths": 0.013, "birefringence_at_589_nm": 0.021, "abbe_number": 13, "onset_of_direct_absorption_at_1_per_μm_eV": 3.25, "onset_above_band_gap_eV": 0.15, "onset_of_direct_absorption_at_10_per_μm_eV": 3.83, "direct_absorption_at_589_nm_per_μm": 0, "efficiency_of_an_ideal_solar_cell_0.5_μm_thick_by_direct_absorption_percent": 2.5}, "ground_state": {"method": "r²SCAN+rVV10", "program": "dft", "energy_above_hull_meV_per_atom": 44, "magnetic_order": "none"}, "notes_on_the_results": {"notes": ["Every transition is moved up by 0.55 eV, which without the coupling would make the least direct gap 3.75 eV, as in HSE06. The coupling narrows r²SCAN's least direct gap by 0.58 eV, to 2.62 eV, which the shift makes 3.17 eV. It narrows r²SCAN's band gap by 0.43 eV, and the same change turns the 3.52 eV in HSE06 into 3.10 eV.", "Some polarisation reaches 1 per μm at 3.21 eV, and at 3.63 eV all of them do, a spread of 0.42 eV. By axis, it is first reached at 3.21 eV across c and 3.63 eV along c.", "Up to 10 eV, the mean ε₂, smoothed by 0.1 eV, has peaks of 5.5 at 4.3 eV, 4.8 at 6.0 eV and 4.1 at 8.3 eV.", "Sunlight (AM1.5G) offers 1.4 mA/cm² above the band gap of 3.10 eV, of which a film 500 nm thick on a mirror, with no reflection at its front, absorbs 1.0 by direct transitions. With only the radiative loss of a perfect absorber with that gap, a film's efficiency would be 2.5%.", "Without the coupling, by the same functional and shift, absorption would reach 1 per μm at 3.78 eV, which is 0.26 eV above its band gap of 3.52 eV; the spread between polarisations would be 0.50 eV; the index at 589 nm would be 2.10; the Abbe number would be 18.6; a film's efficiency would be 0.3%."]}, "run_times": {"this_property": ["r²SCAN single point, 2 runs (6 atoms): 6 s (75 k-points) and 10 s (245 k-points) on 4 vCPUs (Intel Xeon).", "r²SCAN single point with band energies, 2 runs (6 atoms, 75 k-points): 8 s (bands at 9 k-points) and 14 s (bands at 41 k-points) on 4 vCPUs (Intel Xeon).", "HSE06 single point with band energies (6 atoms, 75 k-points, bands at 6 k-points): 7 s on 16 vCPUs (Intel Xeon).", "r²SCAN+SOC single point with band energies (6 atoms, 75 k-points, with a search for the band edges over many further k-points): 14 s on 16 vCPUs (AMD EPYC).", "r²SCAN+SOC single point with independent-particle optics (6 atoms, 72 k-points, 9,000-point k-mesh for the optics, 136 bands): 6.3 min on 16 vCPUs (Intel Xeon).", "r²SCAN single point with independent-particle optics (6 atoms, 72 k-points, 9,000-point k-mesh for the optics, 68 bands): 89 s on 16 vCPUs (Intel Xeon).", "r²SCAN single point with independent-particle optics (6 atoms, 96 k-points, 48-point k-mesh for the optics, 68 bands, k·p interpolation between the k-points): 35 s on 4 vCPUs (Intel Xeon).", "Together these used 2.3 vCPU-hours."]}}